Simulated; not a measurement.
{"formula": "Cu14AgGa", "space_group": "Amm2", "property": "plasma frequency and Fermi velocity", "method": {"name": "r²SCAN", "program": "The DFT code and BoltzTraP2 26.3.1", "known_error": "In our tests on 28 metals, its plasma frequencies missed the measured ones by 13% in the median and were mostly too high, most of all in the magnets Fe and FeSn, at 1.7 and 2.6 times the measured."}, "notes": ["BoltzTraP2 interpolated the bands from 8800 irreducible k-points. The sums over the Fermi surface are at 300 K, without spin–orbit coupling. The plasma frequency is Drude's, unscreened. All electrons are taken to have one mean free path λ, which isn't calculated. Correlations that make electrons heavier are left out."], "structure": {"cell": {"a": 8.393, "b": 5.158, "c": 8.887}, "sites": [["Cu", "2a", 0, 0, 0], ["Cu", "2a", 0, 0, 0.4987], ["Cu", "4c", 0.2412, 0, 0.6642], ["Cu", "4c", 0.249, 0, 0.1654], ["Cu", "4d", 0, 0.2477, 0.2487], ["Cu", "4e", 0.5, 0.249, 0.583], ["Cu", "8f", 0.2415, 0.2475, 0.418], ["Ag", "2b", 0.5, 0, 0.8335], ["Ga", "2b", 0.5, 0, 0.3339]], "relaxed_in": "r²SCAN", "starting_structure": "a calculated one from the Alexandria database"}, "values": {"plasma_frequency_eV": 6.9, "rms_fermi_velocity_1e5_m_per_s": 8.73, "resistivity_times_mean_free_path_1e-16_ohm_m2": 9.48, "lowest_plasma_frequency_eV": 6.86, "highest_plasma_frequency_eV": 6.94, "resistivity_times_mean_free_path_along_best_axis_1e-16_ohm_m2": 9.41, "resistivity_times_mean_free_path_along_worst_axis_1e-16_ohm_m2": 9.61}, "ground_state": {"method": "r²SCAN", "program": "dft", "energy_above_hull_meV_per_atom": 44, "magnetic_order": "none"}, "notes_on_the_results": {"notes": ["The plasma frequency is 6.94 eV along c, 6.90 along a and 6.86 along b, with a root mean square of 6.90. On their own k-mesh, these sums have 0.29 states per eV and atom at the Fermi level.", "The resistivity times λ is 9.41 × 10⁻¹⁶ Ω m² along c, 9.41 along a and 9.61 along b, with a harmonic mean of 9.48."]}, "run_times": {"this_property": ["r²SCAN single point with band energies, 35 runs (16 atoms, 256 k-points): from 53 s (bands at 78 k-points) to 3.8 min (bands at 518 k-points) on 16 vCPUs (Intel Xeon), summing to 63 min.", "BoltzTraP2, band interpolation and Boltzmann transport, 4 runs (16 atoms, 7 bands): from 9 s (78 irreducible k-points) to 27 s (1,281 irreducible k-points) on 4 vCPUs (Intel Xeon), summing to 66 s.", "BoltzTraP2, band interpolation and Boltzmann transport, 2 runs (16 atoms, 7 bands): 54 s (3,300 irreducible k-points) and 4.5 min (8,800 irreducible k-points) on 32 vCPUs.", "Together these used 20 vCPU-hours."]}}